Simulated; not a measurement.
{"title": "On LiF(100), ZrCl₄ hands one Cl to one Li atom, and leaves with one of the surface's halogen atoms", "sort": "barrier of a ligand exchange", "process": "A model of a step in thermal atomic layer etching. Materials and reagents are varied systematically, so this pair needn't be a known or workable etch.", "equation": "F* + ZrCl₄ → Cl* + ZrFCl₃", "notation": "A star marks what is bound to the surface. Each gas is the one written molecule, though some would condense or form dimers, as those of Al and Ga do strongly.", "surface": "LiF(100). The reacting atom is one of the top Li atoms, chosen for its low coordination. It starts with 5 F as neighbours, of which no F is terminal. Only paths that hand the ligand to that atom were searched.", "series": [{"series": "On fluorides and fluorinated surfaces, ZrCl₄ hands one Cl to a metal atom, and leaves with one of the surface's halogen atoms", "what_changes": "the surface", "here": "LiF(100)"}, {"series": "On LiF(100), a reagent hands one Cl to one Li atom, and leaves with one of the surface's halogen atoms", "what_changes": "the reagent", "here": "ZrCl₄"}, {"series": "On LiF(100), MCl₄ hands one Cl to one Li atom, and leaves with one of the surface's halogen atoms", "what_changes": "the central atom M", "here": "Zr"}], "method": {"slab": "The slab was cut from the crystal, at r²SCAN+rVV10's lattice, as a stoichiometric and nonpolar one whose ending the learned potential PET-MAD chose. Both its sides were relaxed in r²SCAN+rVV10 before its lowest atoms were held. For this record DFT relaxed all but the 60 held atoms of the slab's 150 (Li₇₅F₇₅), in a periodic cell of 11.58 by 11.58 Å at 118° (1.18 nm²) that is 25 Å high.", "dft": "Plane-wave PAW DFT, with a cutoff of 570 eV (around which the plane waves fade out), the Γ point alone, Gaussian smearing of 0.02 eV and a dipole correction. Each gas is one molecule in a box, at the same cutoff. Structures were converged on r²SCAN+rVV10's own forces, to 0.03 eV/Å unless a doubt says otherwise, by our optimiser, in which a learned potential only chooses the next point. Each energy is then a single point with a search for lower electronic states, magnetic ones included. The values in HSE06-D3(BJ), rev-vdW-DF2, RPBE and ωB97M-V are such single points on r²SCAN+rVV10's structures, and not those methods' own minima or saddles. RPBE has no dispersion term, so can put a state that dispersion binds, as it does a large adsorbed molecule, far too high.", "search": "Paths were searched with the potential PET-MAD (PET-MAD-S 1.6, learned from r²SCAN without spin), with D3(BJ) added. From 64 choices of reacting atoms it relaxed 229 poses with the bonds half made, tried to climb from 37 of them to saddles, and drove the bonds from 20 other starts, and found 21 paths, repeats included. The choices were of these sorts: Zr goes to a bridging F of the same Li atom; Zr goes to a bridging F that isn't bonded to that Li atom. 2 of the lowest paths were then tried in DFT. The record gives one that runs downhill from the gas if there is one, and otherwise the lowest, preferring those without side reactions. A lower path, or another reaction altogether, may exist. Any barrier between the gas and the path's start wasn't searched for in DFT. Where a path's products lie above its saddle, it was ranked mostly by their energy in the potential. The potential also searched for deeper bound states, from about 30 starts in which the ligand had already passed.", "zero_point_terms": "They are harmonic, from the vibrations of 15 atoms at and around the reacting bonds, with all the others held.", "warnings": "The optimiser's points go through the program's interface for dynamics, which can warn of a trajectory's energy whenever the search jumps to an unrelated structure. A real change of electronic state at a given structure shows against its single point, and is then listed as a doubt."}, "known_errors": ["This sort missed our check against the temperatures at which chlorosilanes begin to exchange Cl for F on fluoride powders, which tests only an order. Over 14 cases, the path's highest point over the free reagent in r²SCAN+rVV10 put 16 of 22 like pairs (73%) in the measured order, where the mark was 75% and chance gives 50%. No other reagent or sort of surface was tested. Si(CH₃)₄, which doesn't react, lay above SiCl₄ on 5 of the 5 fluorides that have both values, where the mark was 5 of 6. No single step's measured barrier was found.", "A search with twice the effort and another seed led DFT to a highest saddle or a product over 0.1 eV lower in 8 of 28 repeated cases (by up to 1.19 eV), and to another sort of outcome in 3. On bare oxides alone, it found a lower one in 4 of 7. A finer k-mesh changed 14 cases' energies by 0.003 eV on average (0.4% of their mean size), and by at most 0.01.", "Molecules and crystals passed our check of the changes between like cases, against measured or tabulated enthalpies, which include the vibrations that these energies lack. r²SCAN+rVV10's mean errors, with their shares of the enthalpies' mean size, were 0.17 eV (5%) for 19 sublimations of halides, 0.10 eV (9%) for 13 gaseous dimers and adducts, 0.31 eV (33%) for 9 gas reactions that each exchange two to four F for Cl (half of it from InF₃ alone) and 0.33 eV (35%) for 4 reactions that form gaseous acetylacetonates. In the first two groups its values mostly lie above the enthalpies. On r²SCAN+rVV10's structures the four shares were 4, 8, 50 and 52% in HSE06-D3(BJ); 11, 10, 39 and 46% in rev-vdW-DF2; 43, 42, 41 and 53% in RPBE; 4, 5, 35 and 24% in ωB97M-V.", "Energies are electronic ones, extrapolated to no smearing, with no zero-point, thermal or entropy terms and no spin–orbit coupling. They hold for this slab and coverage, and the slab's size wasn't varied for this case."], "reacting_bonds": {"site_and_mechanism": "Zr goes to a bridging F of the same Li atom", "bonds_to_form": ["Cl154–Li52", "Zr151–F122"], "bonds_to_break": ["Zr151–Cl154"], "bonds_free_to_break_or_stay": ["F122–Li52"]}, "outcome": "No saddle was found on this path. The atoms were dragged into the product's bonding, and fell out of it when they were let go. So as far as it was followed, this path needs only the rise to the products apart. The rest of the way to the gas wasn't calculated. A separate search found a deeper bound state, from which the rise is larger.", "values": [{"quantity": "rise with no saddle", "definition": "The energy of the products apart less that of the path's start. r²SCAN+rVV10 found no saddle on the way. The other methods didn't test for one.", "eV": {"r²SCAN+rVV10": 1.09, "HSE06-D3(BJ)": 1.27, "rev-vdW-DF2": 0.92, "RPBE": 0.17, "ωB97M-V": 1.04}, "agreement": "The slab's 4 methods with dispersion span 0.35 eV, or 32% of r²SCAN+rVV10's value.", "zero_point_term_to_add_eV": {"r²SCAN+rVV10": -0.01}}, {"quantity": "largest rise", "definition": "Each method's own largest rise from one state to a later one, between the reactants and the products, among the path's states that it calculated. In r²SCAN+rVV10 it's from the path's start to the products apart.", "eV": {"r²SCAN+rVV10": 1.09, "HSE06-D3(BJ)": 1.27, "rev-vdW-DF2": 0.92, "RPBE": 0.21, "ωB97M-V": 1.04}, "agreement": "The slab's 4 methods with dispersion span 0.35 eV, or 32% of r²SCAN+rVV10's value.", "zero_point_term_to_add_eV": {"r²SCAN+rVV10": -0.01}}, {"quantity": "adsorption energy", "definition": "The energy of the path's start less that of the reactants apart. It's negative where the gas binds. That state is a chemically bound adduct, with Zr151–F122 formed. Only places near the reacting sites were searched.", "eV": {"r²SCAN+rVV10": -0.99, "HSE06-D3(BJ)": -1.3, "rev-vdW-DF2": -0.76, "RPBE": 0.04, "ωB97M-V": -1.0}, "agreement": "The slab's 4 methods with dispersion agree on the sign, and span 0.54 eV, or 55% of r²SCAN+rVV10's value. RPBE, without dispersion, has the opposite sign to r²SCAN+rVV10.", "zero_point_term_to_add_eV": {"r²SCAN+rVV10": 0.01}}, {"quantity": "reaction energy", "definition": "The energy of the products apart less that of the reactants apart. It's negative where the step releases energy. The surface after was relaxed from this path's end, and may not be in its lowest form.", "eV": {"r²SCAN+rVV10": 0.1, "HSE06-D3(BJ)": -0.03, "rev-vdW-DF2": 0.16, "RPBE": 0.21, "ωB97M-V": 0.04}, "agreement": "The slab's 4 methods with dispersion lie on both sides of zero, and span 0.19 eV. RPBE, without dispersion, has the same sign as r²SCAN+rVV10.", "zero_point_term_to_add_eV": {"r²SCAN+rVV10": 0.0}}, {"quantity": "energy of the deepest bound state that a separate search found", "definition": "From the reactants apart. The potential proposed it, and DFT relaxed it. The way into it wasn't calculated. In it the exchange isn't complete. It has the bonds Li52–F122 1.94, Li52–Cl154 2.59, Li58–Cl154 2.48, Li58–Cl155 2.70, Li74–Cl154 2.47, Li75–Cl154 2.41, F122–Zr151 1.95, F129–Zr151 2.27, Zr151–Cl152 2.38, Zr151–Cl153 2.34, Zr151–Cl154 2.73 and Zr151–Cl155 2.43 Å.", "eV": {"r²SCAN+rVV10": -1.14, "HSE06-D3(BJ)": -1.48, "rev-vdW-DF2": -0.78, "RPBE": 0.23, "ωB97M-V": -1.21}, "agreement": "The slab's 4 methods with dispersion agree on the sign, and span 0.70 eV, or 61% of r²SCAN+rVV10's value. RPBE, without dispersion, has the opposite sign to r²SCAN+rVV10."}, {"quantity": "rise from that state", "definition": "The energy of the leaving gas and the surface after the step, less that state's. It matters only if the molecule reaches that state. The other values count from the path's own states.", "eV": {"r²SCAN+rVV10": 1.24, "HSE06-D3(BJ)": 1.45, "rev-vdW-DF2": 0.94, "RPBE": -0.03, "ωB97M-V": 1.24}, "agreement": "The slab's 4 methods with dispersion span 0.51 eV, or 41% of r²SCAN+rVV10's value."}], "notes": ["DFT also converged a saddle of a proposed path, at -0.96 eV from the reactants apart, which isn't on the path that is given."], "states": {"about": "All of these are r²SCAN+rVV10's, unless a key names another method. An atom's number is its place in the cell, and a bonded neighbour is any atom within about 1.3 times the sum of the covalent radii, which at a saddle can be a mere contact. Energies count from the surface before the step, with any arriving gas far away. A slab's gap and edges are those of the whole thin slab at its k-points, surface states and underside included, so they aren't the material's own. Where a molecule has no bound empty level, its LUMO is a state of its box. The dipole is the whole cell's, and is positive where its positive end is on top.", "in_order": [{"state": "the surface before the step", "is": "a minimum", "lengths_Å": {"F122–Li52": 1.99}, "bonded_neighbours_Å": {"Li52": "F110 1.95, F129 1.99, F124 1.99, F122 1.99, F123 1.99", "F122": "Li75 1.98, Li58 1.99, Li52 1.99, Li74 1.99, Li50 2.00"}, "bader_charges_e": {"Li52": 0.92, "F122": -0.91}, "gap_eV": {"r²SCAN+rVV10": 7.77, "HSE06-D3(BJ)": 8.75}, "band_edges_from_the_vacuum_eV": {"r²SCAN+rVV10": {"highest_filled": -8.18, "lowest_empty": -0.41}, "HSE06-D3(BJ)": {"highest_filled": -9.27, "lowest_empty": -0.53}}, "dipole_e_Å": -0.02}, {"state": "the arriving gas", "is": "a molecule of ZrCl₄", "lengths_Å": {"Zr151–Cl154": 2.32}, "bonded_neighbours_Å": {"Zr151": "Cl153 2.32, Cl154 2.32, Cl155 2.32, Cl152 2.32", "Cl154": "Zr151 2.32"}, "bader_charges_e": {"Zr151": 2.35, "Cl154": -0.59}, "homo_lumo_gap_eV": {"r²SCAN+rVV10": 5.3, "HSE06-D3(BJ)": 6.2}}, {"state": "the path's start", "is": "a minimum", "energy_eV": -0.99, "lengths_Å": {"Cl154–Li52": 2.72, "Zr151–F122": 2.17, "Zr151–Cl154": 2.35, "F122–Li52": 2.16}, "bonded_neighbours_Å": {"Li52": "F123 1.89, F110 1.99, F129 1.99, F124 1.99, F122 2.16, Cl154 2.72", "F122": "Li52 2.16, Li74 2.21, Li58 2.22, Li75 2.36, Zr151 2.17", "Zr151": "F122 2.17, Cl155 2.35, Cl154 2.35, Cl153 2.39, Cl152 2.39", "Cl154": "Zr151 2.35, Li52 2.72"}, "bader_charges_e": {"Li52": 0.91, "F122": -0.86, "Zr151": 2.45, "Cl154": -0.62, "sum over the atoms from the gas": -0.08}, "gap_eV": {"r²SCAN+rVV10": 4.69, "HSE06-D3(BJ)": 5.64}, "dipole_e_Å": -0.83, "other_bonds_since_the_reactants": "Li58–Cl153 and Li74–Cl152 formed, and Li50–F122 parted"}, {"state": "the path's end", "is": "no minimum, but the point to which the atoms were dragged", "energy_eV": 0.01, "lengths_Å": {"Cl154–Li52": 2.38, "Zr151–F122": 1.88, "Zr151–Cl154": 4.85, "F122–Li52": 5.73}, "other_bonds_since_the_reactants": "Li58–Cl154, Li74–Cl154 and Li75–Cl154 formed, and Li50–F122, Li58–F122, Li74–F122 and Li75–F122 parted"}, {"state": "the surface after the step", "is": "a minimum", "lengths_Å": {"Cl154–Li52": 2.37}, "bonded_neighbours_Å": {"Li52": "F123 1.88, F110 2.00, F129 2.04, F124 2.04, Cl154 2.37", "Cl154": "Li74 2.37, Li58 2.37, Li52 2.37, Li75 2.37"}, "bader_charges_e": {"Li52": 0.91, "Cl154": -0.88}, "gap_eV": {"r²SCAN+rVV10": 6.59, "HSE06-D3(BJ)": 7.13}, "band_edges_from_the_vacuum_eV": {"r²SCAN+rVV10": {"highest_filled": -7.43, "lowest_empty": -0.85}, "HSE06-D3(BJ)": {"highest_filled": -8.09, "lowest_empty": -0.96}}, "dipole_e_Å": -0.3, "other_bonds_since_the_reactants": "Li58–Cl154, Li74–Cl154 and Li75–Cl154 formed"}, {"state": "the leaving gas", "is": "a molecule of ZrCl₃F", "lengths_Å": {"Zr151–F122": 1.88}, "bonded_neighbours_Å": {"F122": "Zr151 1.88", "Zr151": "F122 1.88, Cl155 2.33, Cl152 2.33, Cl153 2.33"}, "bader_charges_e": {"F122": -0.66, "Zr151": 2.46}, "homo_lumo_gap_eV": {"r²SCAN+rVV10": 5.49, "HSE06-D3(BJ)": 6.4}}]}, "structures": {"about": "Positions in Å of the reacting groups and the atoms that hold them, with the vacuum along +z. The minima and saddles are r²SCAN+rVV10's. The slab is periodic in its plane, so two bonded atoms may be printed a cell apart.", "the path's start": "Li52 5.72 5.66 14.01; Li58 5.01 8.59 14.08; Li74 8.63 6.42 14.08; Li75 7.91 9.31 13.94; F110 5.81 5.83 12.03; F122 6.77 7.41 14.73; F123 4.74 4.05 13.91; F124 7.50 4.78 13.99; F129 4.10 6.82 13.99; Zr151 6.63 7.18 16.89; Cl152 8.99 6.84 16.68; Cl153 5.26 9.12 16.69; Cl154 5.42 5.18 16.67; Cl155 6.72 7.31 19.23", "the surface after the step": "Li52 5.72 5.67 14.02; Li58 4.99 8.59 14.02; Li74 8.64 6.41 14.02; Li75 7.91 9.33 14.02; F110 5.81 5.81 12.03; F123 4.75 4.06 13.99; F124 7.51 4.70 13.96; F129 4.02 6.79 13.96; Cl154 6.81 7.50 15.06", "the deeper bound state": "Li52 5.84 5.45 14.12; Li58 5.00 8.79 14.12; Li74 8.67 6.39 14.02; Li75 7.92 9.37 14.01; F110 5.80 5.83 12.08; F122 5.61 5.10 16.02; F123 4.72 3.99 13.87; F124 7.55 4.72 13.94; F129 4.09 6.79 14.46; Zr151 4.70 6.71 16.65; Cl152 2.58 5.67 16.93; Cl153 5.64 6.66 18.80; Cl154 6.86 7.57 15.21; Cl155 4.11 9.06 16.66"}, "run_times": ["search for a molecule's low forms with the learned potential OrbMol-v2, 2 runs (5 atoms): 11 to 22 s each on 8 vCPUs (AMD EPYC, Intel Xeon).", "search for the step's paths with the learned potential PET-MAD and D3(BJ) (155 atoms): 8,953 s on 16 vCPUs (AMD EPYC).", "r²SCAN+rVV10 relaxation, with the learned potential PET-MAD choosing the steps, 10 runs (150 to 155 atoms): 24 to 186 s each on 16 vCPUs (AMD EPYC, Intel Xeon, Intel Xeon 6975P-C).", "r²SCAN+rVV10 single point, with a search for lower electronic states, 12 runs (150 to 155 atoms): 33 to 154 s each on 16 vCPUs (AMD EPYC, Intel Xeon, Intel Xeon 6975P-C).", "r²SCAN+rVV10 relaxation of a molecule in the DFT code, with the learned potential PET-MAD choosing the steps, 3 runs (5 atoms): 21 to 24 s each on 8 vCPUs (AMD EPYC, AMD EPYC 9755).", "r²SCAN+rVV10 single point of a molecule in the DFT code, with a search for lower electronic states, 5 runs (5 atoms): 27 to 62 s each on 8 vCPUs (AMD EPYC, AMD EPYC 9755).", "r²SCAN+rVV10 search for saddles and their ends in the DFT code, with the learned potential PET-MAD choosing the steps (155 atoms): 1,321 s on 16 vCPUs (AMD EPYC).", "rev-vdW-DF2 single point of a molecule in the DFT code, with a search for lower electronic states, 4 runs (5 atoms): 20 to 35 s each on 8 vCPUs (AMD EPYC, AMD EPYC 9755).", "RPBE single point of a molecule in the DFT code, with a search for lower electronic states, 4 runs (5 atoms): 8 to 13 s each on 8 vCPUs (AMD EPYC).", "HSE06-D3(BJ) single point of a molecule in the DFT code, with a search for lower electronic states, 2 runs (5 atoms): 21 s each on 8 vCPUs (AMD EPYC).", "ωB97M-V single point of a molecule in the DFT code, with a search for lower electronic states, 2 runs (5 atoms): 55 to 112 s each on 8 vCPUs (AMD EPYC, AMD EPYC 9755).", "rev-vdW-DF2 single point, with a search for lower electronic states, 4 runs (150 to 155 atoms): 28 to 61 s each on 16 vCPUs (AMD EPYC).", "RPBE single point, with a search for lower electronic states, 4 runs (150 to 155 atoms): 17 to 54 s each on 16 vCPUs (AMD EPYC, Intel Xeon).", "HSE06-D3(BJ) single point, with a search for lower electronic states, 2 runs (150 to 155 atoms): 15 s each on one H100.", "ωB97M-V single point, with a search for lower electronic states, 2 runs (150 to 155 atoms): 19 to 25 s each on one H100.", "rev-vdW-DF2 single points on 2 structures in the DFT code, with a search for lower electronic states (155 atoms): 67 s on 16 vCPUs (AMD EPYC).", "RPBE single points on 2 structures in the DFT code, with a search for lower electronic states (155 atoms): 74 s on 16 vCPUs (AMD EPYC 9755).", "HSE06-D3(BJ) single points on 2 structures in the DFT code, with a search for lower electronic states (155 atoms): 27 s on one H100.", "ωB97M-V single points on 2 structures in the DFT code, with a search for lower electronic states (155 atoms): 41 s on one H100.", "r²SCAN+rVV10 force constants by finite differences in the DFT code, 3 runs (150 to 155 atoms): 556 to 1,112 s each on 16 vCPUs (AMD EPYC, AMD EPYC 9755, Intel Xeon Platinum 8488C).", "r²SCAN+rVV10 force constants by finite differences in the DFT code, 2 runs (5 atoms): 110 to 206 s each on 8 vCPUs (AMD EPYC, AMD EPYC 9755).", "search for bound states with the learned potential PET-MAD and D3(BJ) (155 atoms): 393 s on 16 vCPUs (Intel Xeon).", "HSE06-D3(BJ) single point, with a search for lower electronic states (150 atoms): 21 s on one H200.", "ωB97M-V single point, with a search for lower electronic states (150 atoms): 25 s on one H200.", "search for low forms with the learned potential PET-MAD and D3(BJ) (150 atoms): 1,852 s on 16 vCPUs (AMD EPYC).", "HSE06-D3(BJ) single point, with a search for lower electronic states (150 atoms): 218 s on 16 vCPUs (AMD EPYC).", "ωB97M-V single point, with a search for lower electronic states (150 atoms): 741 s on 16 vCPUs (AMD EPYC).", "r²SCAN+rVV10 relaxation of a molecule in the DFT code, with the learned potential OrbMol-v2 choosing the steps, 2 runs (5 atoms): 14 to 17 s each on 16 vCPUs (AMD EPYC).", "HSE06-D3(BJ) single point of a molecule in the DFT code, with a search for lower electronic states (5 atoms): 12 s on one H200.", "ωB97M-V single point of a molecule in the DFT code, with a search for lower electronic states, 2 runs (5 atoms): 19 to 21 s each on one H100.", "HSE06-D3(BJ) single point of a molecule in the DFT code, with a search for lower electronic states (5 atoms): 10 s on one H100."]}